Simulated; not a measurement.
{"formula": "YMg2Pd4Sn", "space_group": "R-3m", "property": "Bader charges", "method": {"name": "r²SCAN, with Bader's analysis of the density", "program": "our DFT code", "known_error": "In our tests on over 100 crystals, our DFT code's and VASP's mean charges of an element differed by 0.01 e in the median, and by about 0.3 e at most, in perchlorates, where our DFT code's match a calculation with all the electrons."}, "notes": ["Sites are numbered by element in the order of the structure's list, and are given only where an element's atoms differ by 0.05 e or more.", "A Bader charge is not an oxidation state: in a salt it's usually smaller, and in an alloy it also counts how the atoms share the space.", "Our own script averages the atoms' charges, and gives any maximum of the density on a bond between two like atoms of a non-metal or metalloid to those atoms.", "Electrons between the atoms, as in an electride, count as an atom's unless the density has a maximum there.", "The values leave out spin–orbit coupling."], "structure": {"cell": {"a": 4.672, "c": 22.532}, "sites": [["Y", "3a", 0, 0, 0], ["Mg", "6c", 0, 0, 0.2485], ["Pd", "6c", 0, 0, 0.1277], ["Pd", "6c", 0, 0, 0.3799], ["Sn", "3b", 0, 0, 0.5]], "relaxed_in": "r²SCAN", "starting_structure": "a calculated one from the Alexandria database"}, "values": {"mean_charges_e": {"Y": 1.7, "Mg": 1.57, "Pd": -1.29, "Sn": 0.31}, "charges_of_unlike_sites_e": {"Pd1": -1.09, "Pd2": -1.49}, "mean_basin_volumes_Å3": {"Y": 14.1, "Mg": 5.9, "Pd": 24.1, "Sn": 19.4}}, "ground_state": {"method": "r²SCAN", "program": "our DFT code", "energy_above_hull_meV_per_atom": 88, "magnetic_order": "none"}, "run_times": {"this_property": ["Our DFT code, r²SCAN single point with Bader charges (8 atoms, 784 k-points): 23 s on 4 vCPUs (AMD EPYC)."]}}